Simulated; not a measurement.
{"formula": "Ca2ThPuN4", "space_group": "P2/m", "property": "magnetic ground state among collinear orders", "method": {"name": "r²SCAN", "program": "dft", "known_error": "On compounds of Ce, Yb and the actinides in our tests, it told rightly whether a magnet has a net moment or is an antiferromagnet in 29 of 41, and gave moments to 30 of 43 that have no magnetic order."}, "notes": ["The moments are spins alone, and a site's is that within a sphere whose radius is about 0.4 of its atom's shortest bond.", "A label such as N2 counts that element's sites, in the structure's order.", "The values with spin–orbit coupling rest on a further run, with no atom moved and the spins started along c. All the others leave it out. A small change in an actinide's spin doesn't show that the coupling matters little.", "A partly filled 5f shell has several states in r²SCAN, and a calculation can end in one that is up to 0.1 eV per atom above the lowest, with another gap and another ranking of the magnetic orders.", "The moments on plutonium are the spins alone, without the orbital moment, which opposes the spin and is usually as large or larger. The real moments on plutonium, and their order, may be quite different, or they may vanish.", "r²SCAN puts the filled 5f levels of plutonium too high and the empty ones too low, so the real gap may be much wider than r²SCAN's."], "caution": "Some of these results are doubtful; see the notes after them.", "values": {"magnetic_order": "antiferromagnetic", "kind_of_order_is_decided_in_this_method": false, "net_moment_μB_per_formula_unit": 0.0, "site_moments_μB": {"Pu": [3.72, -3.72], "N2": [0.11, -0.11]}, "with_spin_orbit": {"sizes_of_spin_moments_μB": {"Pu": 3.52}}, "without_it_on_the_same_k_points": {"sizes_of_spin_moments_μB": {"Pu": 3.72}}, "list_of_orders": [{"order": "spins opposed in none of the Pu–Pu pairs at 3.58 Å, half at 6.12 Å and all at 6.20 Å", "energy_meV_per_magnetic_atom": -0.8}, {"order": "the ground state's order (spins opposed in none of the Pu–Pu pairs at 3.58 Å, all at 6.12 Å and all at 6.20 Å)", "energy_meV_per_magnetic_atom": -0.8}, {"order": "spins opposed in none of the Pu–Pu pairs at 3.58 Å, none at 6.12 Å and all at 6.20 Å", "energy_meV_per_magnetic_atom": -0.6}, {"order": "spins opposed in none of the Pu–Pu pairs at 3.58 Å, half at 6.12 Å and half at 6.20 Å", "energy_meV_per_magnetic_atom": -0.5}, {"order": "parallel spins", "energy_meV_per_magnetic_atom": 0}, {"order": "spins opposed in all of the Pu–Pu pairs at 3.58 Å, none at 6.12 Å and all at 6.20 Å", "energy_meV_per_magnetic_atom": 55}]}, "structure": {"cell": {"a": 6.119, "b": 3.583, "c": 6.205, "beta": 109.92}, "sites": [["Ca", "1a", 0, 0, 0], ["Ca", "1f", 0, 0.5, 0.5], ["Th", "1e", 0.5, 0.5, 0], ["Pu", "1g", 0.5, 0, 0.5], ["N", "2m", 0.2726, 0, 0.7542], ["N", "2n", 0.2816, 0.5, 0.271]], "relaxed_in": "r²SCAN", "starting_structure": "a calculated one from the Alexandria database"}, "ground_state": {"method": "r²SCAN", "program": "dft", "energy_above_hull_meV_per_atom": 20}, "notes_on_the_results": {"notes": ["By their coarse meshes of k-points, the list's energies can be several meV off.", "The magnetic order is undecided, since the lowest states are too close to rank with confidence. One of them has a net moment of 4.0 μB per formula unit, and the values are for another. Spins are parallel out to 3.58 Å, and opposed in all of the Pu–Pu pairs at 6.12 Å and in all at 6.20 Å. The spins form alternating (1 0 −1) layers, 5.0 Å apart.", "This is the lowest state found from 13 collinear starts. The list's distances and energies, per Pu, are from rougher runs with fewer k-points, on the structure relaxed from parallel spins. With the full k-points, and relaxed only where that promised a gain, this state lies 0.6 meV per Pu below parallel spins. Relaxing this order promised next to no gain, so its structure is the one to which the parallel start relaxed. The order that is lowest in the list ends 0.1 meV per Pu above this one. The gap depends on the order: in r²SCAN and on the same k-points, another state, with a net moment of 4.0 μB per formula unit, has a gap that is 0.32 eV narrower. The list leaves out further states, from −0.5 up."]}}